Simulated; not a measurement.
{"series": "Crystals of M2(C6H18N4Si)2(NMe2)4 (C6H18N4Si is CN(C)[Si]([N-2])(N(C)C)N(C)C; NMe2 is C[N-]C)", "what_changes": "the metal M, or the crystal's form", "about": "These values are gathered from the members' own records, and the series may have further members that aren't given here. A pair of members is compared in the methods that have both. The methods disagree on it if two put it in opposite orders, each by more than any stated margin, and it's otherwise too close to tell if one is within that margin. Signs are counted likewise. A percentage is null where the mean size is within the margin. Agreement between methods doesn't show that they're right.", "quantities": [{"quantity": "the static energy of sublimation, in kJ/mol", "methods_and_checks": ["Plane-wave PAW DFT in VASP 6.6.1, at 520 eV, without spin–orbit coupling. rev-vdW-DF2 relaxed the crystal, with its cell and in its starting symmetry unless a mode at Γ proved clearly unstable, and the free molecule. r²SCAN-D4, r²SCAN+rVV10 and, in all but the dearest crystals, PBE0-D4 are single points on those structures. The compound is taken to stay this crystal and to evaporate whole: melting, other crystal forms, the loss of a ligand and decomposition weren't calculated, so a value doesn't show that it can be sublimed. In a check against measurements, rev-vdW-DF2 met our marks for enthalpies and temperatures, but missed our mark for changes between like compounds. They're mostly halides, carbonyls, cyclopentadienyls and β-diketonates, with no amide or alkoxide. Some vibrations, single points and gases' shapes were redone after its first scores. On 69 measured crystals the enthalpy's mean error was 13% in rev-vdW-DF2, 13% in r²SCAN-D4, 19% in r²SCAN+rVV10 and 11% in PBE0-D4, with biases of +8%, +3%, +17% and +3%. Part of that is the measurements', as two of one compound differ by 13% on average, in the 39 that have several. In rev-vdW-DF2 the change between 92 like pairs was off by 14 kJ/mol (81% of its mean size), with the right sign in 40 of the 53 changes of 10 kJ/mol or more. On 29, the kelvins at which a measured pressure is reached were off by 8%, 12%, 8% and 12%, in that order of methods, and the pressures by a mean 1.0, 1.6, 1.0 and 1.7 powers of ten. For the 16 metal-organics, hypothetical packings included, log10 of the calculated pressure over the measured one averaged +1.2, +1.9, +0.1 and +2.4, and 9 M(acac)3's entropies of sublimation were 12 to 20% too high, which r²SCAN+rVV10's high enthalpies offset. Hypothetical packings were off by 24% in 25 enthalpies and 15% in 6 temperatures, in rev-vdW-DF2. The worst temperature, ZrBr4's, was off by -44%."], "members": [{"member": "Ti2(C6H18N4Si)2(NMe2)4 in P-1, COD 4327006", "rev-vdW-DF2": 164.2, "r²SCAN-D4": 148.4, "r²SCAN+rVV10": 178.7, "PBE0-D4": 127.5}, {"member": "Zr2(C6H18N4Si)2(NMe2)4 in C2/c, COD 4327007", "note": "Free Zr2(C6H18N4Si)2(NMe2)4 has 1 mode under 15 cm⁻¹ in size. Unless it's only a group's turning, such a mode swings too far in the harmonic model, and each may overstate the pressure two to four times.", "rev-vdW-DF2": 172.7, "r²SCAN-D4": 153.4, "r²SCAN+rVV10": 183.8, "PBE0-D4": 135.7}, {"member": "Hf2(C6H18N4Si)2(NMe2)4 in P2_1/c, COD 4327008", "note": "Free Hf2(C6H18N4Si)2(NMe2)4 has 1 mode under 15 cm⁻¹ in size. Unless it's only a group's turning, such a mode swings too far in the harmonic model, and each may overstate the pressure two to four times.", "rev-vdW-DF2": 187.4, "r²SCAN-D4": 168.6, "r²SCAN+rVV10": 201.9, "PBE0-D4": 147.9}], "agreement": {"margin": 2.0, "all methods": {"on_each_member's_sign": {"agree": 3, "disagree": 0}, "on_each_pair's_order": {"agree": 3, "disagree": 0}}, "r²SCAN-D4 against rev-vdW-DF2": {"on_each_member's_sign": {"agree": 3, "disagree": 0}, "on_each_pair's_order": {"agree": 3, "disagree": 0}, "mean_difference": -18.0, "mean_absolute_difference_as_percent_of_the_mean_size": 10.3, "mean_absolute_difference_in_changes_between_members_as_percent_of_their_mean_size": 15.1}, "r²SCAN+rVV10 against rev-vdW-DF2": {"on_each_member's_sign": {"agree": 3, "disagree": 0}, "on_each_pair's_order": {"agree": 3, "disagree": 0}, "mean_difference": 13.4, "mean_absolute_difference_as_percent_of_the_mean_size": 7.6, "mean_absolute_difference_in_changes_between_members_as_percent_of_their_mean_size": 14.7}, "PBE0-D4 against rev-vdW-DF2": {"on_each_member's_sign": {"agree": 3, "disagree": 0}, "on_each_pair's_order": {"agree": 3, "disagree": 0}, "mean_difference": -37.7, "mean_absolute_difference_as_percent_of_the_mean_size": 21.6, "mean_absolute_difference_in_changes_between_members_as_percent_of_their_mean_size": 12.1}}}, {"quantity": "the temperature at which the crystal's vapour pressure is 133 Pa, in K", "methods_and_checks": ["Plane-wave PAW DFT in VASP 6.6.1, at 520 eV, without spin–orbit coupling. rev-vdW-DF2 relaxed the crystal, with its cell and in its starting symmetry unless a mode at Γ proved clearly unstable, and the free molecule. r²SCAN-D4, r²SCAN+rVV10 and, in all but the dearest crystals, PBE0-D4 are single points on those structures. The compound is taken to stay this crystal and to evaporate whole: melting, other crystal forms, the loss of a ligand and decomposition weren't calculated, so a value doesn't show that it can be sublimed. Every method shares rev-vdW-DF2's harmonic vibrations. The crystal has no thermal expansion or disorder, which overstates the entropy of sublimation and the pressure. The gas is ideal, with one conformer and any mirror image. Above its melting point the real pressure is the liquid's, which is lower. In a check against measurements, rev-vdW-DF2 met our marks for enthalpies and temperatures, but missed our mark for changes between like compounds. They're mostly halides, carbonyls, cyclopentadienyls and β-diketonates, with no amide or alkoxide. Some vibrations, single points and gases' shapes were redone after its first scores. On 69 measured crystals the enthalpy's mean error was 13% in rev-vdW-DF2, 13% in r²SCAN-D4, 19% in r²SCAN+rVV10 and 11% in PBE0-D4, with biases of +8%, +3%, +17% and +3%. Part of that is the measurements', as two of one compound differ by 13% on average, in the 39 that have several. In rev-vdW-DF2 the change between 92 like pairs was off by 14 kJ/mol (81% of its mean size), with the right sign in 40 of the 53 changes of 10 kJ/mol or more. On 29, the kelvins at which a measured pressure is reached were off by 8%, 12%, 8% and 12%, in that order of methods, and the pressures by a mean 1.0, 1.6, 1.0 and 1.7 powers of ten. For the 16 metal-organics, hypothetical packings included, log10 of the calculated pressure over the measured one averaged +1.2, +1.9, +0.1 and +2.4, and 9 M(acac)3's entropies of sublimation were 12 to 20% too high, which r²SCAN+rVV10's high enthalpies offset. Hypothetical packings were off by 24% in 25 enthalpies and 15% in 6 temperatures, in rev-vdW-DF2. The worst temperature, ZrBr4's, was off by -44%."], "members": [{"member": "Ti2(C6H18N4Si)2(NMe2)4 in P-1, COD 4327006", "rev-vdW-DF2": 473.0, "r²SCAN-D4": 426.0, "r²SCAN+rVV10": 517.0, "PBE0-D4": 365.0}, {"member": "Zr2(C6H18N4Si)2(NMe2)4 in C2/c, COD 4327007", "note": "Free Zr2(C6H18N4Si)2(NMe2)4 has 1 mode under 15 cm⁻¹ in size. Unless it's only a group's turning, such a mode swings too far in the harmonic model, and each may overstate the pressure two to four times.", "rev-vdW-DF2": 501.0, "r²SCAN-D4": 443.0, "r²SCAN+rVV10": 535.0, "PBE0-D4": 391.0}, {"member": "Hf2(C6H18N4Si)2(NMe2)4 in P2_1/c, COD 4327008", "note": "Free Hf2(C6H18N4Si)2(NMe2)4 has 1 mode under 15 cm⁻¹ in size. Unless it's only a group's turning, such a mode swings too far in the harmonic model, and each may overstate the pressure two to four times.", "rev-vdW-DF2": 511.0, "r²SCAN-D4": 457.0, "r²SCAN+rVV10": 552.0, "PBE0-D4": 399.0}], "agreement": {"margin": 5.0, "all methods": {"on_each_member's_sign": {"agree": 3, "disagree": 0}, "on_each_pair's_order": {"agree": 3, "disagree": 0}}, "r²SCAN-D4 against rev-vdW-DF2": {"on_each_member's_sign": {"agree": 3, "disagree": 0}, "on_each_pair's_order": {"agree": 3, "disagree": 0}, "mean_difference": -53.0, "mean_absolute_difference_as_percent_of_the_mean_size": 10.7, "mean_absolute_difference_in_changes_between_members_as_percent_of_their_mean_size": 28.9}, "r²SCAN+rVV10 against rev-vdW-DF2": {"on_each_member's_sign": {"agree": 3, "disagree": 0}, "on_each_pair's_order": {"agree": 3, "disagree": 0}, "mean_difference": 39.7, "mean_absolute_difference_as_percent_of_the_mean_size": 8.0, "mean_absolute_difference_in_changes_between_members_as_percent_of_their_mean_size": 26.3}, "PBE0-D4 against rev-vdW-DF2": {"on_each_member's_sign": {"agree": 3, "disagree": 0}, "on_each_pair's_order": {"agree": 3, "disagree": 0}, "mean_difference": -110.0, "mean_absolute_difference_as_percent_of_the_mean_size": 22.2, "mean_absolute_difference_in_changes_between_members_as_percent_of_their_mean_size": 10.5}}}]}